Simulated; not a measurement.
{"formula": "ScZr2Ti", "space_group": "Pmmn", "property": "a calculation that gave no result", "of": {"calculation": "magnetocrystalline anisotropy", "settings": {"functional": "r2SCAN", "self-consistent": false}}, "method": {"name": "magnetocrystalline anisotropy, for the crystal as relaxed in r²SCAN", "program": "dft"}, "caution": "The crystal's structure or ground state is in some doubt; see the notes after the results.", "structure": {"origin_choice": 2, "cell": {"a": 3.083, "b": 4.902, "c": 11.696}, "sites": [["Sc", "2a", 0.25, 0.25, 0.0677], ["Zr", "2a", 0.25, 0.25, 0.3267], ["Zr", "2a", 0.25, 0.25, 0.7903], ["Ti", "2b", 0.25, 0.75, 0.4522]], "relaxed_in": "r²SCAN", "starting_structure": "a calculated one from the Alexandria database"}, "ground_state": {"method": "r²SCAN", "program": "dft", "energy_above_hull_meV_per_atom": 100, "magnetic_order": "antiferromagnetic", "kind_of_order_is_decided_in_this_method": false}, "notes_on_the_results": {"notes": ["The anisotropy is not settled, since the spins' response to spin–orbit coupling could not be solved.", "The remaining notes are on the crystal's structure and ground state.", "The magnetic order is undecided, since the lowest states are too close to rank with confidence. DFT often gives a metal weak moments that the real one lacks, so this one's may not be real.", "In its magnetic order, a distortion shifts atoms by up to 0.01 Å, which is averaged out in the structure that is given."]}, "run_times": {"this_calculation": ["r²SCAN single point with force-theorem magnetic anisotropy, stopped by an error (16 atoms, 120 k-points, spin-polarised): 82 s on 16 vCPUs (AMD EPYC)."]}}